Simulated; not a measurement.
{"series": "Ions by the loss of tBu from Si(tBu)X3, in the gas", "what_changes": "the ligand X", "about": "These values are gathered from the members' own records, and the series may have further members that aren't given here. A pair of members is compared in the methods that have both. The methods disagree on it if two put it in opposite orders, each by more than any stated margin, and it's otherwise too close to tell if one is within that margin. Signs are counted likewise. A percentage is null where the mean size is within the margin. Agreement between methods doesn't show that they're right.", "quantities": [{"quantity": "the threshold at 0 K of dissociative attachment, with the electron on what is lost, in eV", "methods_and_checks": ["A threshold is the least energy that an electron has to bring for the parts at rest, with no barrier or resonance calculated, and a negative one means that the step gives out energy. Single points in PySCF, in a triple-zeta basis with diffuse functions (quadruple zeta for CCSD(T)), on ωB97X-D3(BJ) structures, with a shared spin–orbit shift and, unless the value is vertical, zero-point energy. A member may never have been made. Each ion has the lowest form that any start reached. Other isomers weren't searched for, and may lie lower. Thresholds of attachment aren't checked against measurements."], "members": [{"member": "e⁻ + SiH3(tBu) → SiH3 + tBu⁻ (X = H)", "ωB97M-V": 3.52, "PBE0-D3(BJ)": 3.37, "r²SCAN-D4": 3.17, "B2GP-PLYP-D3(BJ)": 3.43, "CCSD(T)": 3.39}, {"member": "e⁻ + SiMe3(tBu) → SiMe3 + tBu⁻ (X = Me)", "ωB97M-V": 3.74, "PBE0-D3(BJ)": 3.52, "r²SCAN-D4": 3.33, "B2GP-PLYP-D3(BJ)": 3.61, "CCSD(T)": 3.61}, {"member": "e⁻ + Si(tBu)F3 → SiF3 + tBu⁻ (X = F)", "ωB97M-V": 4.13, "PBE0-D3(BJ)": 3.94, "r²SCAN-D4": 3.76, "B2GP-PLYP-D3(BJ)": 4.0, "CCSD(T)": 4.0}, {"member": "e⁻ + Si(tBu)Cl3 → SiCl3 + tBu⁻ (X = Cl)", "ωB97M-V": 3.87, "PBE0-D3(BJ)": 3.68, "r²SCAN-D4": 3.46, "B2GP-PLYP-D3(BJ)": 3.78, "CCSD(T)": 3.77}], "agreement": {"margin": 0.05, "all methods": {"on_each_member's_sign": {"agree": 4, "disagree": 0}, "on_each_pair's_order": {"agree": 6, "disagree": 0}}, "PBE0-D3(BJ) against ωB97M-V": {"on_each_member's_sign": {"agree": 4, "disagree": 0}, "on_each_pair's_order": {"agree": 6, "disagree": 0}, "mean_difference": -0.188, "mean_absolute_difference_as_percent_of_the_mean_size": 4.9, "mean_absolute_difference_in_changes_between_members_as_percent_of_their_mean_size": 10.7}, "r²SCAN-D4 against ωB97M-V": {"on_each_member's_sign": {"agree": 4, "disagree": 0}, "on_each_pair's_order": {"agree": 6, "disagree": 0}, "mean_difference": -0.385, "mean_absolute_difference_as_percent_of_the_mean_size": 10.1, "mean_absolute_difference_in_changes_between_members_as_percent_of_their_mean_size": 11.2}, "B2GP-PLYP-D3(BJ) against ωB97M-V": {"on_each_member's_sign": {"agree": 4, "disagree": 0}, "on_each_pair's_order": {"agree": 6, "disagree": 0}, "mean_difference": -0.11, "mean_absolute_difference_as_percent_of_the_mean_size": 2.9, "mean_absolute_difference_in_changes_between_members_as_percent_of_their_mean_size": 8.2}, "CCSD(T) against ωB97M-V": {"on_each_member's_sign": {"agree": 4, "disagree": 0}, "on_each_pair's_order": {"agree": 6, "disagree": 0}, "mean_difference": -0.123, "mean_absolute_difference_as_percent_of_the_mean_size": 3.2, "mean_absolute_difference_in_changes_between_members_as_percent_of_their_mean_size": 4.6}}}, {"quantity": "the threshold at 0 K of dissociative ionisation, in eV", "methods_and_checks": ["A threshold is the least energy that an electron has to bring for the parts at rest, with no barrier or resonance calculated, and a negative one means that the step gives out energy. Single points in PySCF, in a triple-zeta basis with diffuse functions (quadruple zeta for CCSD(T)), on ωB97X-D3(BJ) structures, with a shared spin–orbit shift and, unless the value is vertical, zero-point energy. A member may never have been made. Each ion has the lowest form that any start reached. Other isomers weren't searched for, and may lie lower. The check that follows covers only the members that are marked as within it. On 16 measured thresholds of dissociative ionisation (of halomethanes, three hydrides and three carbonyls), ωB97M-V is off by a mean of 0.25 eV (2.1%), which passes the limit of 3% that was set beforehand, as do its trends."], "members": [{"member": "e⁻ + SiH3(tBu) → SiH3⁺ + tBu + 2 e⁻ (X = H)", "ωB97M-V": 11.35, "PBE0-D3(BJ)": 11.34, "r²SCAN-D4": 11.28, "B2GP-PLYP-D3(BJ)": 11.31, "CCSD(T)": 11.47}, {"member": "e⁻ + SiMe3(tBu) → SiMe3⁺ + tBu + 2 e⁻ (X = Me)", "ωB97M-V": 9.65, "PBE0-D3(BJ)": 9.51, "r²SCAN-D4": 9.39, "B2GP-PLYP-D3(BJ)": 9.63, "CCSD(T)": 9.85}, {"member": "e⁻ + Si(tBu)F3 → SiF3⁺ + tBu + 2 e⁻ (X = F)", "ωB97M-V": 12.99, "PBE0-D3(BJ)": 12.93, "r²SCAN-D4": 12.78, "B2GP-PLYP-D3(BJ)": 12.97, "CCSD(T)": 13.06}, {"member": "e⁻ + Si(tBu)Cl3 → SiCl3⁺ + tBu + 2 e⁻ (X = Cl)", "ωB97M-V": 11.48, "PBE0-D3(BJ)": 11.39, "r²SCAN-D4": 11.21, "B2GP-PLYP-D3(BJ)": 11.47, "CCSD(T)": 11.59}], "agreement": {"margin": 0.05, "all methods": {"on_each_member's_sign": {"agree": 4, "disagree": 0}, "on_each_pair's_order": {"agree": 5, "disagree": 1}}, "PBE0-D3(BJ) against ωB97M-V": {"on_each_member's_sign": {"agree": 4, "disagree": 0}, "on_each_pair's_order": {"agree": 5, "disagree": 0, "too_close_to_tell": 1}, "mean_difference": -0.075, "mean_absolute_difference_as_percent_of_the_mean_size": 0.7, "mean_absolute_difference_in_changes_between_members_as_percent_of_their_mean_size": 4.1}, "r²SCAN-D4 against ωB97M-V": {"on_each_member's_sign": {"agree": 4, "disagree": 0}, "on_each_pair's_order": {"agree": 5, "disagree": 1}, "mean_difference": -0.203, "mean_absolute_difference_as_percent_of_the_mean_size": 1.8, "mean_absolute_difference_in_changes_between_members_as_percent_of_their_mean_size": 6.4}, "B2GP-PLYP-D3(BJ) against ωB97M-V": {"on_each_member's_sign": {"agree": 4, "disagree": 0}, "on_each_pair's_order": {"agree": 6, "disagree": 0}, "mean_difference": -0.0225, "mean_absolute_difference_as_percent_of_the_mean_size": 0.2, "mean_absolute_difference_in_changes_between_members_as_percent_of_their_mean_size": 0.9}, "CCSD(T) against ωB97M-V": {"on_each_member's_sign": {"agree": 4, "disagree": 0}, "on_each_pair's_order": {"agree": 6, "disagree": 0}, "mean_difference": 0.125, "mean_absolute_difference_as_percent_of_the_mean_size": 1.1, "mean_absolute_difference_in_changes_between_members_as_percent_of_their_mean_size": 3.9}}}, {"quantity": "the threshold at 0 K of dissociative attachment, with the electron on what remains, in eV", "methods_and_checks": ["A threshold is the least energy that an electron has to bring for the parts at rest, with no barrier or resonance calculated, and a negative one means that the step gives out energy. Single points in PySCF, in a triple-zeta basis with diffuse functions (quadruple zeta for CCSD(T)), on ωB97X-D3(BJ) structures, with a shared spin–orbit shift and, unless the value is vertical, zero-point energy. A member may never have been made. Each ion has the lowest form that any start reached. Other isomers weren't searched for, and may lie lower. Thresholds of attachment aren't checked against measurements."], "members": [{"member": "e⁻ + SiH3(tBu) → SiH3⁻ + tBu (X = H)", "ωB97M-V": 1.93, "PBE0-D3(BJ)": 1.81, "r²SCAN-D4": 1.67, "B2GP-PLYP-D3(BJ)": 2.05, "CCSD(T)": 2.0}, {"member": "e⁻ + SiMe3(tBu) → SiMe3⁻ + tBu (X = Me)", "ωB97M-V": 2.68, "PBE0-D3(BJ)": 2.56, "r²SCAN-D4": 2.42, "B2GP-PLYP-D3(BJ)": 2.7, "CCSD(T)": 2.68}, {"member": "e⁻ + Si(tBu)F3 → SiF3⁻ + tBu (X = F)", "ωB97M-V": 1.44, "PBE0-D3(BJ)": 1.4, "r²SCAN-D4": 1.37, "B2GP-PLYP-D3(BJ)": 1.55, "CCSD(T)": 1.6}, {"member": "e⁻ + Si(tBu)Cl3 → SiCl3⁻ + tBu (X = Cl)", "ωB97M-V": 0.7, "PBE0-D3(BJ)": 0.64, "r²SCAN-D4": 0.54, "B2GP-PLYP-D3(BJ)": 0.79, "CCSD(T)": 0.84}], "agreement": {"margin": 0.05, "all methods": {"on_each_member's_sign": {"agree": 4, "disagree": 0}, "on_each_pair's_order": {"agree": 6, "disagree": 0}}, "PBE0-D3(BJ) against ωB97M-V": {"on_each_member's_sign": {"agree": 4, "disagree": 0}, "on_each_pair's_order": {"agree": 6, "disagree": 0}, "mean_difference": -0.085, "mean_absolute_difference_as_percent_of_the_mean_size": 5.0, "mean_absolute_difference_in_changes_between_members_as_percent_of_their_mean_size": 4.7}, "r²SCAN-D4 against ωB97M-V": {"on_each_member's_sign": {"agree": 4, "disagree": 0}, "on_each_pair's_order": {"agree": 6, "disagree": 0}, "mean_difference": -0.188, "mean_absolute_difference_as_percent_of_the_mean_size": 11.1, "mean_absolute_difference_in_changes_between_members_as_percent_of_their_mean_size": 10.4}, "B2GP-PLYP-D3(BJ) against ωB97M-V": {"on_each_member's_sign": {"agree": 4, "disagree": 0}, "on_each_pair's_order": {"agree": 6, "disagree": 0}, "mean_difference": 0.085, "mean_absolute_difference_as_percent_of_the_mean_size": 5.0, "mean_absolute_difference_in_changes_between_members_as_percent_of_their_mean_size": 5.0}, "CCSD(T) against ωB97M-V": {"on_each_member's_sign": {"agree": 4, "disagree": 0}, "on_each_pair's_order": {"agree": 6, "disagree": 0}, "mean_difference": 0.0925, "mean_absolute_difference_as_percent_of_the_mean_size": 5.5, "mean_absolute_difference_in_changes_between_members_as_percent_of_their_mean_size": 8.6}}}]}